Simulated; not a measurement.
{"formula": "VCo5Ga2", "space_group": "I4/mmm", "property": "magnetic moments under pressure", "method": {"name": "r²SCAN, from cells of slightly less and more volume with the shape and atoms relaxed, at 0 K", "program": "dft", "known_error": "In our tests of r²SCAN on three strongly magnetic metals, the net moment's fall with pressure was within 12% of the measured one in two of them, but three times too small in YFe₂, and in 29 crystals whose d ln m/d ln V was 1 or more, another meta-GGA found no magnetic order in half, and typically differed by a factor of two in the rest."}, "notes": ["The remaining notes are on the crystal's structure and ground state.", "r²SCAN puts the magnetic metals Cr, Fe and Co too low in energy beside many of their compounds, so one that has been made can seem unstable, most of all where that element is among its competing phases.", "r²SCAN can give a metal moments that are too large, or that the real one lacks, and can choose the wrong order."], "caution": "The crystal's structure or ground state is in some doubt; see the notes after the results.", "values": {"log_moment_slope_with_log_volume": 1.17, "hydrostatic_bulk_modulus_GPa": 183}, "structure": {"cell": {"a": 4.059, "c": 11.315}, "sites": [["V", "2a", 0, 0, 0], ["Co", "2b", 0, 0, 0.5], ["Co", "8g", 0, 0.5, 0.1196], ["Ga", "4e", 0, 0, 0.2516]], "relaxed_in": "r²SCAN", "starting_structure": "a calculated one from the Alexandria database"}, "ground_state": {"method": "r²SCAN", "program": "dft", "energy_above_hull_meV_per_atom": 76, "magnetic_order": "ferromagnetic"}, "notes_on_the_results": {"notes": ["With 2% less and more volume (steps of 0.02 in ln V), and the shape and atoms relaxed, in the same magnetic order, the pressure changes by +3.87 and −3.43 GPa, which is a bulk modulus of 183 GPa. Each 1% of volume changes a by 0.34% and c by 0.32%.", "The integral of the spin density's size, which is 1.06 μB per atom, changes by −2.20% when squeezed and by +2.48% when stretched, so d ln m/d ln V is 1.17. The net moment changes by −0.166 and +0.206 μB per formula unit.", "The remaining notes are on the crystal's structure and ground state.", "The crystal's relaxation moved far from the starting structure."]}, "run_times": {"this_property": ["r²SCAN relaxation in a fixed cell, 5 runs (8 atoms, 864 k-points, spin-polarised): from 12 s to 41 s (both of those: 3 steps) on 16 vCPUs, summing to 1.9 min."]}}